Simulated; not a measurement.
{"formula": "CrNi5Zn4", "space_group": "P4/mmm", "property": "orbital make-up of the electronic states", "method": {"name": "r²SCAN, with Löwdin's projections of the states", "program": "our DFT code", "known_error": "In our tests on 61 crystals, our DFT code and VASP agreed within 0.05 eV on a centre and 1 point on a share nine times in ten, but another choice of orbitals often changes a share by 10 to 60% of itself, and typically moves a centre by 0.1 eV, or by 0.3 for an early metal's d and 0.7 for a metal's p."}, "notes": ["Our DFT code projects the states on free atoms' orbitals, made orthogonal by Löwdin's method, and our own script averages over energy, so counts and shares are approximate.", "A shell's centre is the mean energy of the middle 80% of its filled states, over all its element's atoms, and its marks are the means around their 10% and 90% points. Its count includes its share of the bonds, so a formally empty shell has one too.", "In our tests against measurement (in arXiv:1505.05245 and arXiv:2007.11150), r²SCAN put the d states of Zn and Cd 1.6 to 3.2 eV too high.", "Energies are from the Fermi level, and states are counted down to −12 eV, or −17 for Cr 3d and Zn 3d. A shell may have gaps between its marks, so its centre is a mean and needn't be a level. Weight in a distant band can pull a mark far out, and the centre too.", "Densities of states are of both spins, and are converged to about 5%, except beside narrow peaks and in dips. Those at the Fermi level are averaged over about 0.1 eV, so beside a steep edge they take in its tail.", "The rest of the states lies in shells that aren't named, such as most elements' outer s, or in no orbital, as between the atoms. Most metals' empty p shells aren't projected on, so their neighbours' counts and shares take in part of that weight.", "The remaining notes are on the crystal's structure and ground state.", "r²SCAN puts the magnetic metals Cr, Fe and Co too low in energy beside many of their compounds, so one that has been made can seem unstable, most of all where that element is among its competing phases.", "r²SCAN can give a metal moments that are too large, or that the real one lacks, and can choose the wrong order."], "values": {"filled_shells": {"Cr 3d": {"electrons_per_atom": 5.1, "centre_eV": -2.14, "lower_mark_eV": -3.9, "upper_mark_eV": -0.5}, "Ni 3d": {"electrons_per_atom": 9.0, "centre_eV": -1.8, "lower_mark_eV": -3.4, "upper_mark_eV": -0.8}, "Zn 3d": {"electrons_per_atom": 10.0, "centre_eV": -7.43, "lower_mark_eV": -8.0, "upper_mark_eV": -6.7}}, "states_at_the_fermi_level_per_eV_per_atom": 0.47, "mean_states_per_eV_per_atom_in_ranges_from_the_fermi_level": {"−1.5 to 0 eV": 1.54, "−0.3 to 0 eV": 0.49, "0 to 0.3 eV": 0.39, "0 to 1.5 eV": 0.39}, "shares_at_the_fermi_level_percent": {"Ni 3d": 57, "Cr 3d": 22, "Zn 3d": 1, "the rest": 21}, "states_at_the_fermi_level_per_eV_per_atom_of_its_element": {"Cr 3d": 1.02, "Ni 3d": 0.53, "Zn 3d": 0.009}}, "structure": {"cell": {"a": 2.643, "c": 16.618}, "sites": [["Cr", "1a", 0, 0, 0], ["Ni", "1d", 0.5, 0.5, 0.5], ["Ni", "2h", 0.5, 0.5, 0.1039], ["Ni", "2h", 0.5, 0.5, 0.302], ["Zn", "2g", 0, 0, 0.2034], ["Zn", "2g", 0, 0, 0.4011]], "relaxed_in": "r²SCAN", "starting_structure": "a calculated one from the Alexandria database"}, "ground_state": {"method": "r²SCAN", "program": "our DFT code", "energy_above_hull_meV_per_atom": 10, "magnetic_order": "antiferromagnetic"}, "notes_on_the_results": {"notes": ["Within 1.5 eV of the Fermi level the density of states, per eV and atom and averaged over about 0.1 eV, is highest (2.98) at −1.10 eV. It stays above half of that from −2.53 to −0.78 eV, which reaches beyond those 1.5 eV. Within 1.5 eV of the Fermi level it is lowest (0.33) at +1.10 eV."]}, "run_times": {"this_property": ["Our DFT code, r²SCAN single point with density of states (20 atoms, 300 k-points, 1,296-point k-mesh for the density of states, spin-polarised): 50 s on 16 vCPUs (AMD EPYC)."]}}